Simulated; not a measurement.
{"formula": "Mn2AuN", "space_group": "P6_3/mmc", "property": "orbital make-up of the electronic states", "method": {"name": "r²SCAN, with Löwdin's projections of the states", "program": "our DFT code", "known_error": "In our tests on 61 crystals, our DFT code and VASP agreed within 0.05 eV on a centre and 1 point on a share nine times in ten, but another choice of orbitals often changes a share by 10 to 60% of itself, and typically moves a centre by 0.1 eV, or by 0.3 for an early metal's d and 0.7 for a metal's p."}, "notes": ["Our DFT code projects the states on free atoms' orbitals, made orthogonal by Löwdin's method, and our own script averages over energy, so counts and shares are approximate.", "A shell's centre is the mean energy of the middle 80% of its filled states, over all its element's atoms, and its marks are the means around their 10% and 90% points. Its count includes its share of the bonds, so a formally empty shell has one too.", "What a shell has below the lowest energy that is counted, as in the 2s bands of N, O and F, is left out, so its count can be short.", "Energies are from the Fermi level, and states are counted down to −12 eV. A shell may have gaps between its marks, so its centre is a mean and needn't be a level. Weight in a distant band can pull a mark far out, and the centre too.", "Densities of states are of both spins, and are converged to about 5%, except beside narrow peaks and in dips. Those at the Fermi level are averaged over about 0.1 eV, so beside a steep edge they take in its tail.", "The rest of the states lies in shells that aren't named, such as most elements' outer s, or in no orbital, as between the atoms. Most metals' empty p shells aren't projected on, so their neighbours' counts and shares take in part of that weight.", "These states are calculated without spin–orbit coupling, which would split Au 5d.", "The remaining notes are on the crystal's structure and ground state.", "r²SCAN can give a metal moments that are too large, or that the real one lacks, and can choose the wrong order.", "r²SCAN's large moments on Mn made several metals' volumes over 5% too large in our tests."], "caution": "The crystal's structure or ground state is in some doubt; see the notes after the results.", "values": {"filled_shells": {"Mn 3d": {"electrons_per_atom": 5.4, "centre_eV": -3.48, "lower_mark_eV": -6.1, "upper_mark_eV": -1.5}, "Au 5d": {"electrons_per_atom": 9.7, "centre_eV": -4.93, "lower_mark_eV": -6.4, "upper_mark_eV": -2.9}, "N 2p": {"electrons_per_atom": 4.5, "centre_eV": -5.27, "lower_mark_eV": -7.4, "upper_mark_eV": -1.7}}, "states_at_the_fermi_level_per_eV_per_atom": 0.37, "mean_states_per_eV_per_atom_in_ranges_from_the_fermi_level": {"−1.5 to 0 eV": 0.36, "−0.3 to 0 eV": 0.31, "0 to 0.3 eV": 0.39, "0 to 1.5 eV": 0.44}, "shares_at_the_fermi_level_percent": {"Mn 3d": 48, "N 2p": 19, "Au 5d": 6, "the rest": 27}, "states_at_the_fermi_level_per_eV_per_atom_of_its_element": {"Mn 3d": 0.36, "Au 5d": 0.093, "N 2p": 0.28}}, "structure": {"cell": {"a": 2.984, "c": 13.402}, "sites": [["Mn", "4f", "1/3", "2/3", 0.5855], ["Au", "2c", "1/3", "2/3", 0.25], ["N", "2a", 0, 0, 0]], "relaxed_in": "r²SCAN", "starting_structure": "a calculated one from the Open Quantum Materials Database"}, "ground_state": {"method": "r²SCAN", "program": "our DFT code", "energy_above_hull_meV_per_atom": 18, "magnetic_order": "antiferromagnetic"}, "notes_on_the_results": {"notes": ["Within 1.5 eV of the Fermi level the density of states, per eV and atom and averaged over about 0.1 eV, is highest (0.71) at the upper end of that range. Within 1.5 eV of the Fermi level it is lowest (0.23) at −0.30 eV.", "The remaining notes are on the crystal's structure and ground state.", "In its magnetic order, a distortion strains the crystal by up to 0.6% and shifts atoms by up to 0.07 Å, which is averaged out in the structure that is given."]}, "run_times": {"this_property": ["Our DFT code, r²SCAN single point with density of states (16 atoms, 252 k-points, 1,430-point k-mesh for the density of states, spin-polarised): 28 s on 16 vCPUs (AMD EPYC)."]}}